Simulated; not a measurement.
{"material": "amorphous Si₆₄C₂₉N₇ at 2.428 g/cm³", "family": "covalent amorphous films", "design": {"base": "Si", "second": "N", "second_percent": 7, "third": "C", "third_percent": 29, "fourth": null, "fourth_percent": 0, "packing": 96}, "nominal_atomic_percent": {"C": 29.0, "N": 7.0, "Si": 64.0}, "method": "One cell of this glass, which learned potentials quenched from the melt and DFT then relaxed. One cell's values scatter about the glass's. Springs hindered gas molecules from forming while it was hot, and where there is Si they also hinder any O from bonding to C or H. The density is an input. So fast a quench leaves far more dangling bonds than a real film has, and the composition may really crystallise or unmix. VASP then calculated the cells in r²SCAN+rVV10 at one k-point, without spin. A cell counts as relaxed if no force is over 0.15 eV/Å. A learned potential proposes how the ions follow a strain or a field, and directions in which it slides are pinned. That can leave one cell's modulus a fifth too high. The moduli are Voigt's averages, an upper bound. Neighbours are counted within 0.4 Å of the sum of their covalent radii but not across four-membered rings, and their means are over the atoms other than hydrogen. The mean bond length averages each kind of bond's median, and leaves out bonds to hydrogen. The formation energy is from the elements' crystals and molecules, whose runs had their own cutoff and k-meshes, with no correction. The electrons' responses are plain r²SCAN's. The spectrum is of independent electrons on a finer mesh, with the empty bands raised by HSE06's shift. The index is at 633 nm, from ε∞ in a finite field, with that spectrum's dispersion. A defect's absorption can pull a cell's index below √ε∞.", "check_against_measurements": {"summary": "Against measurements on deposited films, at their measured densities, this method's mean error, and its root-mean-square error in a change, were: Young's modulus 15% high and 31% (9 cases, and 4 with no value); index 31% high and 76% (10 cases, and 7 with no value); dielectric constant κ 4% low and 23% (13 cases, and 1 with no value). Over amorphous materials of all sorts, they were 1% high and 2% for 50 bond lengths, and 1% high and 13% for 53 coordination numbers. The index did no better than predicting no change. No formation energy or thermal conductivity was compared.", "properties": {"Young's modulus": {"bar": "missed, with an error in a change of 31%, against a bar of 22% and 143% for predicting no change", "least_change_taken_as_resolved": "37%"}, "dielectric constant κ": {"bar": "missed, with an error in a change of 23%, against a bar of 15% and 40% for predicting no change", "least_change_taken_as_resolved": "27%"}, "mean bond length": {"bar": "missed, with an error in a change of 2.7% among films, against a bar of 2% and 22% for predicting no change", "least_change_taken_as_resolved": "4%"}, "mean coordination number": {"bar": "missed, with an error in a change of 13% (15% among films), against a bar of 10% and 69% for predicting no change", "least_change_taken_as_resolved": "17%"}}, "failed": {"refractive index": "an error in a change of 76%, against a bar of 3.5% and 18% for predicting no change"}}, "doubts": ["Its gap in r²SCAN is under 0.25 eV on the spectrum's finer mesh, and defect levels often inflate such a cell's ε∞, which here is 10.5."], "atoms_in_the_cell": {"C": 29, "N": 6, "Si": 63}, "density_g_per_cm3": 2.428, "youngs_modulus_gpa": 159.555, "mean_coordination": 3.816, "mean_bond_length_angstrom": 2.053, "formation_energy_ev_per_atom": 0.143, "pressure_gpa": -6.987, "static_dielectric_constant": 14.188, "refractive_index": 3.325, "bulk_modulus_gpa": 78.155, "shear_modulus_gpa": 68.788, "electronic_dielectric_constant": 10.527, "hse06_gap_between_levels_at_gamma_ev": 0.557, "failures": [], "structure_from_the_learned_potential": {"cubic_cell_side_angstrom": 11.462, "positions_angstrom": {"C": [[0.296, 1.874, 10.531], [1.472, 1.334, 4.54], [0.9, 7.217, 1.669], [1.118, 4.123, 5.83], [8.561, 4.7, 6.194], [1.389, 10.454, 9.572], [8.806, 2.704, 9.996], [9.9, 7.614, 0.385], [9.348, 0.188, 0.213], [1.336, 6.966, 4.641], [1.023, 4.233, 2.863], [11.054, 6.321, 7.329], [7.584, 4.106, 3.392], [10.9, 0.147, 2.819], [6.803, 8.126, 11.422], [1.714, 4.33, 8.726], [4.541, 7.386, 1.872], [6.824, 2.219, 0.67], [10.332, 5.791, 4.108], [9.746, 2.8, 1.469], [11.208, 4.751, 11.217], [10.063, 2.591, 4.453], [10.228, 11.334, 5.794], [10.322, 8.718, 3.53], [7.625, 7.168, 2.816], [1.264, 7.282, 9.991], [1.267, 1.379, 7.578], [8.1, 5.119, 0.426], [10.151, 0.263, 8.678]], "N": [[8.146, 0.758, 2.788], [5.653, 1.282, 9.993], [10.566, 3.361, 7.874], [8.329, 1.948, 7.067], [8.837, 5.39, 8.979], [8.748, 7.604, 5.726]], "Si": [[9.058, 10.892, 10.005], [0.496, 0.562, 9.145], [5.092, 8.601, 5.114], [6.025, 8.34, 2.86], [9.008, 1.316, 5.579], [0.56, 3.044, 4.404], [4.669, 10.842, 4.316], [0.09, 6.576, 0.053], [5.054, 1.62, 0.186], [8.128, 6.877, 0.931], [1.265, 1.743, 0.743], [0.771, 3.247, 7.463], [6.709, 5.756, 3.722], [9.156, 4.582, 10.501], [7.218, 10.359, 8.514], [0.301, 8.517, 4.92], [0.225, 5.794, 5.614], [10.581, 10.434, 4.166], [7.292, 3.357, 6.678], [3.326, 1.207, 5.128], [9.193, 4.286, 4.45], [1.105, 3.649, 10.415], [6.384, 9.82, 0.991], [0.976, 6.058, 8.593], [7.562, 6.331, 6.093], [10.896, 8.533, 1.723], [4.128, 3.199, 4.293], [9.709, 1.597, 2.877], [9.941, 1.905, 11.256], [3.22, 6.839, 4.919], [7.696, 0.467, 1.133], [10.189, 8.043, 6.676], [9.758, 4.907, 7.599], [9.169, 7.361, 4.028], [9.586, 10.426, 7.35], [3.122, 3.077, 0.324], [3.021, 10.34, 2.525], [4.244, 10.898, 0.619], [3.257, 1.501, 7.487], [0.613, 0.487, 6.001], [9.467, 2.064, 8.377], [6.912, 2.538, 10.244], [4.965, 0.142, 8.83], [10.797, 10.851, 1.137], [5.098, 7.331, 0.129], [1.27, 0.497, 2.833], [9.643, 8.606, 10.222], [2.938, 4.079, 2.439], [4.35, 5.949, 3.049], [7.925, 3.663, 1.533], [0.433, 8.945, 9.587], [3.549, 3.851, 8.036], [3.05, 4.611, 5.859], [5.943, 4.14, 8.641], [7.074, 0.742, 4.196], [7.249, 6.134, 8.507], [6.448, 2.98, 4.447], [11.407, 3.669, 1.385], [7.363, 8.216, 9.592], [3.206, 10.256, 9.992], [2.694, 8.1, 1.561], [2.983, 7.985, 10.652], [0.54, 6.048, 3.142]]}}, "structure_relaxed_by_dft": {"cubic_cell_side_angstrom": 11.462, "positions_angstrom": {"C": [[0.265, 1.905, 10.487], [1.495, 1.304, 4.604], [0.895, 7.227, 1.658], [1.12, 4.119, 5.822], [8.557, 4.707, 6.186], [1.37, 10.463, 9.555], [8.793, 2.716, 9.993], [9.89, 7.629, 0.391], [9.359, 0.181, 0.208], [1.338, 6.959, 4.622], [1.025, 4.228, 2.855], [11.068, 6.325, 7.327], [7.585, 4.1, 3.394], [10.937, 0.143, 2.822], [6.812, 8.143, 11.427], [1.731, 4.331, 8.715], [4.532, 7.403, 1.899], [6.827, 2.208, 0.681], [10.332, 5.785, 4.101], [9.744, 2.795, 1.469], [11.204, 4.754, 11.189], [10.076, 2.583, 4.445], [10.241, 11.327, 5.803], [10.337, 8.711, 3.539], [7.625, 7.178, 2.83], [1.26, 7.297, 9.978], [1.26, 1.374, 7.597], [8.087, 5.118, 0.427], [10.131, 0.266, 8.668]], "N": [[8.168, 0.724, 2.781], [5.663, 1.263, 10.007], [10.564, 3.372, 7.87], [8.338, 1.953, 7.055], [8.829, 5.396, 8.968], [8.752, 7.602, 5.725]], "Si": [[9.052, 10.904, 10.003], [0.462, 0.591, 9.149], [5.157, 8.565, 5.237], [6.012, 8.36, 2.906], [9.035, 1.328, 5.571], [0.569, 3.047, 4.39], [4.594, 10.744, 4.335], [0.067, 6.572, 0.062], [5.048, 1.621, 0.189], [8.127, 6.88, 0.943], [1.205, 1.634, 0.717], [0.77, 3.262, 7.462], [6.709, 5.749, 3.725], [9.156, 4.585, 10.495], [7.211, 10.372, 8.518], [0.324, 8.531, 4.902], [0.222, 5.79, 5.598], [10.587, 10.436, 4.15], [7.29, 3.357, 6.679], [3.353, 1.194, 5.152], [9.194, 4.276, 4.445], [1.112, 3.642, 10.415], [6.367, 9.818, 0.997], [0.953, 6.042, 8.623], [7.55, 6.337, 6.098], [10.895, 8.589, 1.71], [4.122, 3.186, 4.273], [9.742, 1.576, 2.864], [9.93, 1.903, 11.237], [3.235, 6.842, 4.935], [7.718, 0.456, 1.118], [10.199, 8.044, 6.674], [9.747, 4.909, 7.588], [9.178, 7.361, 4.025], [9.563, 10.439, 7.357], [3.058, 3.001, 0.325], [2.982, 10.364, 2.513], [4.217, 10.896, 0.611], [3.262, 1.497, 7.502], [0.57, 0.566, 6.03], [9.464, 2.077, 8.383], [6.924, 2.532, 10.25], [4.954, 0.151, 8.839], [10.964, 10.907, 1.074], [5.099, 7.355, 0.154], [1.292, 0.582, 2.863], [9.621, 8.604, 10.219], [2.945, 4.049, 2.413], [4.325, 5.93, 3.046], [7.94, 3.649, 1.537], [0.413, 8.956, 9.54], [3.556, 3.854, 8.025], [3.054, 4.596, 5.846], [5.941, 4.116, 8.664], [7.103, 0.735, 4.179], [7.235, 6.12, 8.511], [6.44, 2.973, 4.441], [11.425, 3.635, 1.367], [7.353, 8.218, 9.583], [3.21, 10.258, 9.964], [2.676, 8.114, 1.58], [2.965, 8.015, 10.669], [0.537, 6.047, 3.129]]}}, "run_times": ["melt and quenches on learned NEPs in LAMMPS, and an anneal on PET-MAD-S 1.6, 6 runs (98 to 102 atoms): 3,094 to 6,412 s each on 4 vCPUs (AMD EPYC, Intel Xeon).", "r²SCAN+rVV10 relaxation in VASP, 6 runs (98 to 102 atoms): 546 to 1,542 s each on 16 vCPUs (AMD EPYC, Intel Xeon).", "r²SCAN response to a field in VASP, 3 runs (98 to 102 atoms): 1,518 to 3,405 s each on 16 vCPUs (AMD EPYC).", "r²SCAN+rVV10 force constants in VASP, 3 runs (98 to 102 atoms): 389 to 747 s each on 16 vCPUs (Intel Xeon).", "r²SCAN+rVV10 elastic constants in VASP, 6 runs (98 to 102 atoms): 754 to 1,450 s each on 16 vCPUs (AMD EPYC, Intel Xeon).", "HSE06 levels in VASP, 4 runs (98 to 102 atoms): 106 to 171 s each on 16 vCPUs (AMD EPYC).", "r²SCAN optical spectrum in VASP, 4 runs (98 to 102 atoms): 412 to 1,102 s each on 16 vCPUs (AMD EPYC).", "r²SCAN response to a field in VASP, with no result: 82 s on 16 vCPUs (AMD EPYC)."]}